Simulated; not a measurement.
{"formula": "Er2Ge2O7", "space_group": "P4_12_12", "property": "point defect", "of": {"defect": "Al on Ge's site"}, "method": {"name": "HSE06 supercell at one k-point, with the atoms held where r²SCAN left them after a search in PBEsol, and corrected for its size", "program": "VASP 6.6.1, with our DFT code for the band gap and the permittivities, and pydefect 0.10.1 for the correction"}, "notes": ["Charges from +1 to −1 were calculated, in a supercell of 88 atoms whose images lie 9.6 Å apart. There, at one mean-value k-point, away from Γ, VASP relaxed eleven defect structures with PBEsol, and then, with r²SCAN, the best at each charge that the defect held. A relaxation stops, often at its first step in the second functional, once it is predicted to gain under 4 meV more in the first or 8 meV in the second, and that gain is counted. One that runs out of steps may have up to 50 meV left. The size correction (after Kumagai and Oba) uses a static permittivity of 10.1 to 11.7 by axis.", "Each charge's spin was chosen at a k-point that splits degenerate levels, and in PBEsol unless another came close there, so a higher one may be the true one. Only the nearest neighbours are listed, so longer bonds may be left out.", "The remaining notes are on the crystal's structure and ground state.", "A real form can lie above another if it is made at high pressure or temperature. DFT can also misrank two forms, as r²SCAN puts rutile above anatase, and hcp Co above bcc.", "Er is calculated as trivalent, with its 4f electrons held in the core, so their moment and levels are left out. Its PAW file is pslibrary's, regenerated with an added f projector that was set by agreement with VASP.", "The gap in r²SCAN is usually too narrow, but the 4f levels that are left out, above all Pr's and Tb's, can really lie inside a wide gap, and make the real one narrower still."], "caution": "Some of these results are doubtful; see the notes after them.", "values": {"host_band_gap_eV": 5.77, "stable_charges": null, "transition_levels": [{"charges": "+1/0", "above_valence_band_eV": null, "below_conduction_band_eV": null}, {"charges": "0/-1", "above_valence_band_eV": 1.35, "below_conduction_band_eV": 4.42}]}, "structure": {"cell": {"a": 6.754, "c": 12.304}, "sites": [["Er", "8b", 0.1265, 0.3546, 0.1145], ["Ge", "8b", 0.1005, 0.151, 0.6315], ["O", "4a", 0.8041, 0.8041, 0], ["O", "8b", 0.0342, 0.0778, 0.872], ["O", "8b", 0.0645, 0.6623, 0.179], ["O", "8b", 0.1432, 0.3192, 0.2942]], "relaxed_in": "r²SCAN", "starting_structure": "a measured one from the Crystallography Open Database"}, "ground_state": {"method": "r²SCAN", "program": "our DFT code", "energy_above_hull_meV_per_atom": 16, "magnetic_order_without_4f_moments": "none"}, "notes_on_the_results": {"notes": ["VASP then ran HSE06 on three of the defect's structures and on the perfect cell, with the atoms held. Those are the states that were stable in r²SCAN or might become so, and the hybrid hasn't tested any other charge. The valence-band top is the perfect cell's highest level, moved by r²SCAN's step from its k-point to the true top, and the gap of 5.8 eV is HSE06's by our DFT code. The 4f electrons of Er are held in the core, so any band edge, level or trapping that they would bring is left out.", "The study in r²SCAN has these doubts. At a charge of +1, but for the move of the valence-band top to HSE06's, holes are bound hardly more deeply than in the perfect crystal, if at all, and may lie on the host. So that charge isn't counted. Whether a charge more positive than 0 is stable isn't known, since that turns on an energy that this method can't give. The hybrid ran only on its structures, so a level beside a charge of +1 isn't settled here either.", "As the Fermi level rises through the gap, the defect's charge seems to go from +1 to 0, then −1. (+1/0) isn't settled, and came out 0.44 eV above the valence-band top and 5.33 eV below the conduction-band bottom. (0/−1) lies 1.35 eV above the valence-band top and 4.42 eV below the conduction-band bottom.", "Counting from the valence-band top, the study from r²SCAN's energies, in the same gap, has (+1/0) at 0.76 eV; (0/−1) at 1.43 eV. Not all of that study's levels are settled.", "At a charge of −1, it has 4 O at 1.75 to 1.79 Å, where Ge had 4 O at 1.74 to 1.78 Å. At a charge of 0, with one unpaired electron and 66% of the atoms' spin on one O, it has 4 O at 1.72 to 1.78 Å, where Ge had 4 O at 1.74 to 1.78 Å. At a charge of +1, with two unpaired electrons and 62% of the atoms' spin on two O, it has 4 O at 1.74 to 1.78 Å, where Ge had 4 O at 1.74 to 1.78 Å.", "At a charge of +1, HSE06 leaves a force of 1.2 eV/Å, net of any in the perfect cell, on an atom, so that state might gain up to some tenths of an eV by relaxing.", "HSE06 often makes so wide a gap too narrow, by a few tenths of an eV or, in the widest, by over 2 eV, so levels may lie further from one edge or both than is given, and one just inside the true gap may be missed.", "The remaining notes are on the crystal's structure and ground state.", "The crystal lies 16 meV per atom above another structure of this formula, one built by analogy with a form of Ho₂Ge₂O₇, in space group Fd-3m."], "on_the_method": {"known_error": "Only two deep acceptors' levels were checked, which were 0.06 and 0.13 eV deeper than measured."}}, "run_times": {"this_property": ["Our DFT code, r²SCAN single point (44 atoms, 16 k-points): 27 s on 4 vCPUs (Intel Xeon).", "Our DFT code, HSE06 single point (44 atoms, 8 k-points): 1.7 min on 16 vCPUs (Intel Xeon).", "Our DFT code, r²SCAN single point with band energies (44 atoms, 75 k-points, bands at 4 k-points): 20 s on 16 vCPUs (Intel Xeon).", "Our DFT code, r²SCAN DFPT Γ-point phonons, permittivity and Born charges with their ground state (44 atoms, 16 k-points, 72-point k-mesh for the field's response in a reduced basis): 38 min on 16 vCPUs (Intel Xeon).", "pydefect, finite-size charge corrections, 12 runs: 2 to 3 s each on 4 vCPUs (AMD EPYC), summing to 33 s.", "Its runs, timed or not, include those on the perfect crystal, and the semilocal search for the defect's structures."]}}